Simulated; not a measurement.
{"formula": "ZrB2", "space_group": "P6/mmm", "property": "dilute substitutional solute", "of": {"solute": "O", "on_the_site_of": "B"}, "method": {"name": "r²SCAN supercell, relaxed in a fixed cell and corrected for its strain", "program": "dft", "known_error": "In pure non-magnetic metals, plain r²SCAN missed 22 measured heats of solution by 0.13 eV on average and up to 0.5, 32 changes of volume by 0.6 Å³ and up to 3.8, with transition metals' the worst, and 18 bindings with a vacancy by 0.07 eV and up to 0.2, and all three heats at saturation were 0.3 to 0.7 eV too high; no compound was checked."}, "notes": ["One atom of O took the place of one of B in a supercell of 81 atoms that repeats every 9.5 Å, and the atoms were relaxed in the fixed cell.", "Only the kinds of vacancy beside the solute were calculated, and the host's commonest may be another."], "caution": "Some of these results are doubtful; see the notes after them.", "structure": {"cell": {"a": 3.168, "c": 3.551}, "sites": [["Zr", "1a", 0, 0, 0], ["B", "2d", "1/3", "2/3", 0.5]], "relaxed_in": "r²SCAN", "starting_structure": "a measured one from the Crystallography Open Database"}, "values": {"replaces": "B", "heat_of_solution_from_its_element_eV": -0.11, "chemical_potential_of_the_replaced_atom_for_that_heat_from_its_element_eV": -1.59, "heat_of_solution_at_saturation_eV": 5.5, "change_of_volume_Å3_per_solute_atom": 5.2, "strongest_binding_with_a_neighbouring_vacancy_eV": 2.39, "that_vacancy_is_of": "B"}, "ground_state": {"method": "r²SCAN", "program": "dft", "energy_above_hull_meV_per_atom": 0, "magnetic_order": "none"}, "notes_on_the_results": {"notes": ["Its heat of solution on B is −0.11 eV, counted from O₂ molecules, so dissolving it gives off heat. That is for the growth of the host that favours the solute most, with a chemical potential, counted from the element at 0 K, of −1.59 eV for B, in equilibrium with elemental Zr. At saturation the heat on B is 5.50 eV, with chemical potentials, counted from the elements at 0 K, of −5.42 eV for O and −1.40 eV for B, in equilibrium with solid ZrO₂ from the Materials Project. The higher the heat at saturation, the less dissolves there. The other elements' sites weren't calculated, and may be cheaper.", "Relaxing moves the nearest atoms: 3 B by 0.22 Å outwards on average. The O ends 0.72 Å off the site, and as nearest neighbours has 1 B at 1.39 Å. By the cell's stress and the host's bulk modulus, each atom of O would swell the crystal by 5.2 Å³, or 51% of a mean atom's volume. For the fixed cell's strain, 0.02 eV has been taken off its energy there. This state has no moments, and no run started with one on the solute.", "Its binding energy with a vacancy of B at 1.83 Å is 2.39 eV, so they attract. There the O, which is on B, moves 0.09 Å away from the empty site. That is counted from the solute and the vacancy in cells of their own, with every cell corrected for its strain.", "A vacancy of B at 1.83 Å gains 2.39 eV beside the O, and alone takes only 1.83 eV in the growth for which the heat of solution is given. So by these energies the O would make its own vacancy, and dissolve more cheaply than the heat of solution says, which is for the lone atom.", "No site between the atoms was calculated. Each cell was relaxed again after the O, or a lone vacancy's neighbour, had been pushed 0.3 Å off its place, so that no symmetry could hold it. That lowered the cell's energy by 1.44 eV for the lone O on B and 0.79 eV for the pair with a vacancy of B at 1.83 Å, and the results above are for those forms. A lower form may still have been missed. Zero-point motion and the entropy of vibrations are left out."]}, "run_times": {"this_property": ["Choice of a supercell: 4 s on 16 vCPUs (AMD EPYC).", "r²SCAN single point, 3 runs (3 atoms, 18×18×18 k-mesh): 7 to 8 s each on 4 vCPUs (AMD EPYC), summing to 22 s.", "r²SCAN single point, 10 runs: from 31 s (81 atoms, 3×3×3 k-mesh, spin-polarised) to 6.1 min (81 atoms, 6×6×6 k-mesh) on 16 vCPUs (AMD EPYC), summing to 19 min.", "r²SCAN relaxation in a fixed cell, 11 runs (3×3×3 k-mesh): from 23 s (80 atoms, 4 steps) to 98 s (81 atoms, 11 steps) on 16 vCPUs (AMD EPYC), summing to 8.3 min.", "Together these used 7.4 vCPU-hours.", "Its runs, timed or not, include those on the perfect crystal, but not any shared ones behind its elements' energies and its competing phases."]}}